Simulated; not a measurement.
{"formula": "In2GeTe6", "space_group": "C2/c", "property": "dielectric response", "method": {"name": "r²SCAN perturbation theory for the field, and r²SCAN+rVV10 finite displacements for the vibrations, at 0 K", "program": "dft", "known_error": "In our tests against measurements, in r²SCAN, electronic permittivities of main-group and closed-shell compounds were typically 4% too high (65 crystals), and static ones from 20 to 40 were 16% off (20, mostly measured at room temperature)."}, "notes": ["In our tests on crystals that have gaps under 1.5 eV and no Pb or Bi, the electronic permittivity was up to 40% off.", "The indices and the reflectance, at normal incidence, hold well below the gap and above the vibrations, and the polarisability is by Clausius and Mossotti's relation. A single permittivity is a mean over directions, and the single index and the reflectance follow from the mean electronic permittivity. The principal indices are listed lowest first, and the birefringence is their spread.", "Tensors have x along a and y in the plane of a and b, and a Born tensor is that of the atom at its site's listed position, with a row for each direction of the field. An element's sites are numbered in the structure's order.", "The listed frequencies are harmonic, at Γ and transverse, with each degenerate set given once. Stability away from Γ wasn't calculated.", "The values leave out spin–orbit coupling.", "The remaining notes are on the crystal's structure and ground state.", "Without spin–orbit coupling, a narrow gap in r²SCAN+rVV10 of a compound of Sb, Te, Hg or Tl can be too wide as well as too narrow."], "caution": "Some of these results are doubtful; see the notes after them.", "structure": {"cell": {"a": 14.448, "b": 13.701, "c": 7.856, "beta": 119.39}, "sites": [["In", "8f", 0.2032, 0.1089, 0.453], ["Ge", "4e", 0, 0.3569, 0.25], ["Te", "8f", 0.082, 0.058, 0.6351], ["Te", "8f", 0.12, 0.4497, 0.5709], ["Te", "8f", 0.1386, 0.2649, 0.1845]], "relaxed_in": "r²SCAN+rVV10", "starting_structure": "a calculated one from the Alexandria database"}, "values": {"static_permittivity": 32.4, "electronic_permittivity": 11.0, "ionic_permittivity": 21.4, "refractive_index": 3.32, "principal_refractive_indices": [2.867, 3.234, 3.795], "birefringence": 0.928, "reflectance_below_the_gap": 0.288, "electronic_polarisability_Å3_per_formula_unit": 62.2, "static_permittivity_tensor": [[23.9, 0, 12.9], [0, 39.6, 0], [12.9, 0, 33.7]], "electronic_permittivity_tensor": [[13.9, 0, 1.71], [0, 10.5, 0], [1.71, 0, 8.74]], "born_charges_e": [{"site": "In", "mean": 3.39, "tensor": [[3.53, 0.53, 0.33], [0.45, 3.5, -0.05], [0.24, 0.65, 3.15]]}, {"site": "Ge", "mean": 2.41, "tensor": [[3.06, 0, 0.5], [0, 1.77, 0], [1.12, 0, 2.39]]}, {"site": "Te1", "mean": -1.3, "tensor": [[-1.39, -0.28, 0.1], [-0.2, -1.09, 0.7], [0.18, 1.0, -1.4]]}, {"site": "Te2", "mean": -1.56, "tensor": [[-1.67, -0.25, -0.41], [0.44, -1.46, -0.27], [-0.55, -0.21, -1.56]]}, {"site": "Te3", "mean": -1.74, "tensor": [[-2.0, 0.39, -0.28], [0.13, -1.83, -0.21], [-0.44, -0.25, -1.39]]}], "infrared_active_frequencies_cm-1": [15, 21, 24, 36, 38, 51, 53, 55, 62, 64, 76, 77, 86, 94, 114, 117, 140, 156, 163, 185, 186, 209, 229, 238], "permittivity_that_each_adds": [4.86, 7.52, 3.54, 0.02, 0.02, 1.43, 0.17, 0.18, 0.19, 2.1, 0.1, 0.03, 0.02, 0.01, 0.09, 0.01, 0.0, 0.2, 0.22, 0.35, 0.01, 0.08, 0.13, 0.1], "other_optical_frequencies_cm-1": [33, 33, 35, 46, 49, 55, 60, 65, 69, 69, 76, 79, 80, 90, 97, 122, 126, 136, 160, 164, 175, 177, 187, 187, 211, 231, 239], "highest_polar_longitudinal_frequency_cm-1": 242}, "ground_state": {"method": "r²SCAN+rVV10", "program": "dft", "energy_above_hull_meV_per_atom": 119, "magnetic_order": "none"}, "notes_on_the_results": {"notes": ["The least direct gap is only 1.00 eV in r²SCAN+rVV10, whose gaps are usually too narrow, so the electronic permittivity and the figures that grow with it may be too large. In our tests r²SCAN's ε∞ was 7% above measurement in GaAs, but 29% in Cu₂O, whose band edge has d states.", "Of the 21.4 that the ions add to the mean permittivity, 7.52 comes from the vibration at 21 cm⁻¹ (kinetic energy 64% In and 36% Te), 4.86 from that at 15 cm⁻¹ (53% Te and 47% In) and 3.54 from that at 24 cm⁻¹ (65% Te and 29% In). The polar vibrations' mean frequency, weighted by what each adds and taken over inverse squares, is 21 cm⁻¹.", "The lowest optical vibration's kinetic energy is 53% Te and 47% In, and the highest one's 72% Ge and 26% Te.", "The lowest frequency is too near zero to tell whether the crystal would distort, since for such a vibration a real one under 20 cm⁻¹ can't be told from an imaginary one.", "The structure's symmetry forbids piezoelectricity."]}, "run_times": {"this_property": ["r²SCAN+rVV10 finite-difference Γ-point phonons with their ground state, 2 runs (18 atoms): 5.0 min (36 k-points) and 19 min (144 k-points) on 16 vCPUs (AMD EPYC).", "r²SCAN DFPT permittivity and Born charges with their ground state (18 atoms, 36 k-points, 150-point k-mesh for the density and further k-points of its own for the field's response): 5.7 min on 16 vCPUs (AMD EPYC).", "Together these used 8.0 vCPU-hours."]}}